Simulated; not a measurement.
{"formula": "V6CrCo", "space_group": "Cmmm", "property": "relaxed structure and formation energy", "method": {"name": "r²SCAN", "program": "dft", "known_error": "On magnetic metals in our tests, it missed measured formation enthalpies by 0.08 eV per atom and volumes by 2% on average. Its competing phases and elements may have used any of our builds. Put on one zero, their energies agreed within 0.13 meV per atom in nine of ten, but about one magnetic run in fifty ended in another state."}, "notes": ["A learned potential took the relaxation's first steps, and DFT finished it. No distortion of lower symmetry was looked for, except any that an order of spins or orbitals brings, so the crystal may be unstable against one.", "The hull is built from a list of measured and predicted phases of these elements, in the same method. Most of those were relaxed by a learned potential and then loosely by DFT, which in a few left the potential's cell as it was.", "In our tests the cohesive energies of 22 transition metals missed by 0.4 eV per atom on average, and a compound carries its elements' errors in proportion.", "The states at the Fermi level are averaged over about 0.1 eV.", "A label such as V1 counts that element's sites, in the structure's order.", "The formation energy is relative to bcc V, antiferromagnetic bcc Cr and ferromagnetic fcc Co (lower in r²SCAN than its usual form).", "Our list of phases has no other structure of this formula, so none was compared.", "r²SCAN puts the magnetic metals Cr, Fe and Co too low in energy beside many of their compounds, so one that has been made can seem unstable, most of all where that element is among its competing phases. In our tests, the formation energies of CoSb, Co₂P, Zr₂Co, HfCo₂, FeGe, FeSi and Cr₃Si lay about 0.1 to 0.2 eV per atom above measured ones, but those of Pt's alloys with Cr or Fe (CrPt₃, FePt, FePt₃ and Fe₃Pt) lay about as far below."], "caution": "Some of these results are doubtful; see the notes after them.", "values": {"formation_energy_eV_per_atom": -0.044, "energy_above_hull_meV_per_atom": 36, "cohesive_energy_eV_per_atom": 4.57, "band_gap_eV": 0.0, "states_at_fermi_level_per_eV_per_atom": 0.8, "unenhanced_sommerfeld_coefficient_mJ_per_K2_per_mol_of_atoms": 1.9, "density_g_per_cm3": 6.95, "volume_Å3_per_atom": 12.44, "magnetic_order": "ferrimagnetic", "kind_of_order_is_decided_in_this_method": false, "net_moment_μB_per_formula_unit": 0.0, "dimensions_of_bonding": 3, "is_polar": false, "nearest_neighbours_Å": {"V–Cr": 2.48, "V–V": 2.5, "V–Co": 2.52}, "neighbours": {"V1": "10 V (4 at 2.50 and 6 at 2.92 Å), 2 Cr at 2.55 Å and 2 Co at 2.55 Å", "V2": "2 Cr at 2.48 Å, 2 Co at 2.52 Å and 10 V at 2.54 to 2.99 Å", "V3": "10 V (8 at 2.50 to 2.57 and 2 at 2.92 Å), 2 Co at 2.92 Å and 2 Cr at 2.92 Å", "Cr": "12 V (4 at 2.48, 4 at 2.55 and 4 at 2.92 Å) and 2 Co at 2.92 Å", "Co": "12 V (4 at 2.52, 4 at 2.55 and 4 at 2.92 Å) and 2 Cr at 2.92 Å"}, "lowest_mixture_of_other_formulas": [{"formula": "V3Co", "space_group": "Pm-3n", "share_of_atoms": 0.5, "formation_energy_eV_per_atom": -0.16, "structure_is_from": "the Materials Project"}, {"formula": "V", "share_of_atoms": 0.375}, {"formula": "Cr", "share_of_atoms": 0.125}], "energy_above_that_mixture_meV_per_atom": 36}, "structure": {"cell": {"a": 5.836, "b": 8.376, "c": 4.07}, "sites": [["V", "4e", 0.25, 0.25, 0], ["V", "4h", 0.244, 0, 0.5], ["V", "4j", 0, 0.2508, 0.5], ["Cr", "2a", 0, 0, 0], ["Co", "2b", 0.5, 0, 0]], "relaxed_in": "r²SCAN", "before_relaxation": {"source": "a calculated one from the Alexandria database", "space_group": "Cmmm", "cell": {"a": 5.873, "b": 8.416, "c": 4.102}, "sites": [["V", "4e", 0.25, 0.25, 0], ["V", "4h", 0.2441, 0, 0.5], ["V", "4j", 0, 0.2506, 0.5], ["Cr", "2a", 0, 0, 0], ["Co", "2b", 0.5, 0, 0]]}}, "notes_on_the_results": {"notes": ["The magnetic order is undecided, since the lowest states are too close to rank with confidence. DFT often gives a metal weak moments that the real one lacks, so this one's may not be real."]}, "run_times": {"relaxation_and_ground_state": ["The learned potential PET-OMat, first guess at the structure, which DFT may not use (8 atoms): 7 s on 4 vCPUs (Intel Xeon).", "r²SCAN single point, 22 runs (8 atoms): from 10 s (90 k-points, spin-polarised) to 36 s (480 k-points, spin-polarised, light settings) on 4 vCPUs (AMD EPYC), summing to 9.6 min.", "r²SCAN single point, 8 runs (spin-polarised): from 18 s (16 atoms, 256 k-points, light settings) to 38 s (16 atoms, 432 k-points) on 16 vCPUs (AMD EPYC), summing to 3.0 min.", "r²SCAN relaxation, 6 runs: from 13 s (8 atoms, 864 k-points, 6 steps) to 73 s (16 atoms, 432 k-points, spin-polarised, 6 steps) on 16 vCPUs (AMD EPYC), summing to 3.4 min.", "r²SCAN single point (8 atoms, 420 k-points, spin-polarised, light settings): 94 s on 4 vCPUs (AMD EPYC).", "r²SCAN single point with band energies (8 atoms, 864 k-points, bands at 346 k-points, spin-polarised): 28 s on 16 vCPUs (AMD EPYC).", "Together these used 2.6 vCPU-hours."]}}